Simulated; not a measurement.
{"formula": "LiTlSeO4", "space_group": "P6_3", "property": "effective masses", "method": {"name": "r²SCAN without spin–orbit coupling or phonons, as the bare bands' conductivity masses, averaged over each edge's carriers at 300 K", "program": "The DFT code and BoltzTraP2 26.3.1"}, "notes": ["A carrier's mass is the harmonic mean over directions.", "The distance to the next band is the least at one k-point, among the states within 0.1 eV of the edge.", "Spin–orbit coupling on its heavy atoms can change the masses markedly.", "The remaining notes are on the crystal's structure and ground state.", "The gap in r²SCAN is typically 20 to 30% too narrow, by our tests.", "With spin–orbit coupling a gap in r²SCAN is usually too narrow, so it needn't be nearer the real one than the gap without."], "caution": "Some of these results are doubtful; see the notes after them.", "values": {"electron_mass_mₑ": 0.97, "electron_masses_by_direction_mₑ": {"in the ab plane": 1.0, "along c": 0.92}, "electron_density_of_states_mass_mₑ": 2.0, "effective_density_of_conduction_states_at_300_K_per_cm3": 7.1e+19, "conduction_bottom_at": "M", "distance_to_the_next_conduction_band_eV": 0.75, "hole_mass_mₑ": 4.7, "hole_masses_by_direction_mₑ": {"in the ab plane": 4.6, "along c": 4.8}, "hole_density_of_states_mass_mₑ": 7.7, "effective_density_of_valence_states_at_300_K_per_cm3": 5.4e+20, "valence_top_at": "K", "distance_to_the_next_valence_band_eV": 0.02}, "structure": {"cell": {"a": 5.365, "c": 9.21}, "sites": [["Li", "2b", "1/3", "2/3", 0], ["Tl", "2a", 0, 0, 0.1692], ["Se", "2b", "1/3", "2/3", 0.3888], ["O", "2b", "1/3", "2/3", 0.2104], ["O", "6c", 0.0365, 0.653, 0.4466]], "relaxed_in": "r²SCAN", "starting_structure": "a calculated one from the Open Quantum Materials Database"}, "ground_state": {"method": "r²SCAN", "program": "dft", "energy_above_hull_meV_per_atom": 3, "magnetic_order": "none"}, "notes_on_the_results": {"on_the_method": {"known_error": "We have no test on bands as narrow as its holes', whose masses depend strongly on the functional, and whose real carriers often hop as small polarons."}}, "run_times": {"this_property": ["r²SCAN single point with band energies, 2 runs (14 atoms, 75 k-points): 12 s (bands at 11 k-points) and 19 s (bands at 36 k-points) on 4 vCPUs (Intel Xeon).", "r²SCAN single point with band energies, 4 runs (14 atoms, 75 k-points): from 8 s (bands at 224 k-points) to 15 s (bands at 226 k-points) on 16 vCPUs, summing to 51 s.", "BoltzTraP2, band interpolation and Boltzmann transport (14 atoms, 6 bands, 461 irreducible k-points): 27 s on 4 vCPUs (Intel Xeon).", "Together these used 17 vCPU-minutes."]}}